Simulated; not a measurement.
{"formula": "Ti6GaC3", "space_group": "P2_1/m", "property": "plasma frequency and Fermi velocity", "method": {"name": "r²SCAN", "program": "The DFT code and BoltzTraP2 26.3.1", "known_error": "In our tests on 28 metals, its plasma frequencies missed the measured ones by 13% in the median and were mostly too high, most of all in the magnets Fe and FeSn, at 1.7 and 2.6 times the measured."}, "notes": ["BoltzTraP2 interpolated the bands from 1596 irreducible k-points. The sums over the Fermi surface are at 300 K, without spin–orbit coupling. The plasma frequency is Drude's, unscreened. All electrons are taken to have one mean free path λ, which isn't calculated. Correlations that make electrons heavier are left out.", "These are the figures of the magnetic order that is given, and can change much with that order."], "caution": "The crystal's structure or ground state is in some doubt; see the notes after the results.", "values": {"plasma_frequency_eV": 2.04, "rms_fermi_velocity_1e5_m_per_s": 2.12, "resistivity_times_mean_free_path_1e-16_ohm_m2": 26.9, "lowest_plasma_frequency_eV": 1.42, "highest_plasma_frequency_eV": 2.69, "resistivity_times_mean_free_path_along_best_axis_1e-16_ohm_m2": 16.6, "resistivity_times_mean_free_path_along_worst_axis_1e-16_ohm_m2": 50.3, "spin_polarisation_of_current_percent": 15}, "structure": {"cell": {"a": 8.971, "b": 3.061, "c": 9.833, "beta": 103.33}, "sites": [["Ti", "2e", 0.024, 0.25, 0.1293], ["Ti", "2e", 0.1776, 0.25, 0.7445], ["Ti", "2e", 0.3075, 0.25, 0.2918], ["Ti", "2e", 0.4212, 0.25, 0.5858], ["Ti", "2e", 0.7081, 0.25, 0.9727], ["Ti", "2e", 0.8823, 0.25, 0.5409], ["Ga", "2e", 0.5485, 0.25, 0.1737], ["C", "2e", 0.1326, 0.25, 0.9487], ["C", "2e", 0.6522, 0.25, 0.5635], ["C", "2e", 0.9808, 0.25, 0.3475]], "relaxed_in": "r²SCAN", "starting_structure": "a calculated one from the Alexandria database"}, "ground_state": {"method": "r²SCAN", "program": "dft", "energy_above_hull_meV_per_atom": 106, "magnetic_order": "ferromagnetic", "kind_of_order_is_decided_in_this_method": false}, "notes_on_the_results": {"notes": ["The plasma frequency is 2.69 eV along b, 1.81 at 3° from c and 1.42 at 3° from the normal to the bc plane, with a root mean square of 2.04.", "The resistivity times λ is 16.6 × 10⁻¹⁶ Ω m² along b, 32.0 at 2° from c and 50.3 at 2° from the normal to the bc plane, with a harmonic mean of 26.9.", "The mean plasma frequency is 1.55 eV for the majority spin and 1.33 eV for the minority spin, which add in squares. In these sums the two spins have 0.26 and 0.21 states per eV and atom, with root-mean-square velocities of 2.15 and 2.07 × 10⁵ m/s. With one relaxation time, the current's spin polarisation is 15%, in favour of the majority spin.", "The remaining notes are on the crystal's structure and ground state.", "The magnetic order is undecided, since a rougher run with opposed spins, which are slight within the atomic spheres, ended near or below parallel spins and wasn't followed up. DFT often gives a metal weak moments that the real one lacks, so this one's may not be real."]}, "run_times": {"this_property": ["r²SCAN single point with band energies, 10 runs (20 atoms, 330 k-points, spin-polarised): from 45 s (bands at 320 k-points) to 2.0 min (bands at 532 k-points) on 16 vCPUs (AMD EPYC), summing to 14 min.", "BoltzTraP2, band interpolation and Boltzmann transport, 4 runs (20 atoms): from 4 s (20 bands, 88 irreducible k-points) to 14 s (21 bands, 1,596 irreducible k-points) on 4 vCPUs (Intel Xeon), summing to 27 s.", "Together these used 3.7 vCPU-hours."]}}